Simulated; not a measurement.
{"formula": "HfTe2", "space_group": "P-3m1", "property": "Bader charges", "method": {"name": "r²SCAN+rVV10, with Bader's analysis of the density", "program": "our DFT code", "known_error": "In our tests on over 100 crystals, our DFT code's and VASP's mean charges of an element differed by 0.01 e in the median, and by about 0.3 e at most, in perchlorates, where our DFT code's match a calculation with all the electrons."}, "notes": ["A Bader charge is not an oxidation state: in a salt it's usually smaller, and in an alloy it also counts how the atoms share the space.", "Our own script averages the atoms' charges, and gives any maximum of the density on a bond between two like atoms of a non-metal or metalloid to those atoms.", "Electrons between the atoms, as in an electride, count as an atom's unless the density has a maximum there.", "The values leave out spin–orbit coupling."], "structure": {"cell": {"a": 3.977, "c": 6.757}, "sites": [["Hf", "1a", 0, 0, 0], ["Te", "2d", "1/3", "2/3", 0.258]], "relaxed_in": "r²SCAN+rVV10", "starting_structure": "a calculated one from the Materials Project"}, "values": {"mean_charges_e": {"Hf": 1.82, "Te": -0.91}, "mean_basin_volumes_Å3": {"Hf": 14.8, "Te": 38.9}}, "ground_state": {"method": "r²SCAN+rVV10", "program": "our DFT code", "energy_above_hull_meV_per_atom": 0, "magnetic_order": "none"}, "notes_on_the_results": {"notes": ["The remaining notes are on the crystal's structure and ground state.", "Spin–orbit coupling takes the ground state's density of states at the Fermi level from 0.12 to 0.21 per eV per atom."]}, "run_times": {"this_property": ["Our DFT code, r²SCAN+rVV10 single point with Bader charges (3 atoms, 2,890 k-points): 16 s on 4 vCPUs (AMD EPYC)."]}}